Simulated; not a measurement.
{"material": "amorphous Ta₅₅Al₂₅La₁₃Si₇ oxide", "nominal_atomic_percent": {"Al": 8.1, "La": 4.21, "O": 67.59, "Si": 2.27, "Ta": 17.83}, "how_its_cells_were_made": "The learned potential PET-MAD-S 1.6 cooled 6 melts of about 100 atoms (starting temperature 4100 to 4400 K) at 90 to 97 K/ps, with its pressure corrected to DFT's, to 45% of their starting temperature, and then to 300 K in a few ps. VASP, in r²SCAN+rVV10 without spin, then relaxed each glass's atoms and volume at 0 K. Springs kept the hot anions from pairing. So fast a quench leaves more disorder than a real glass has, and the composition may really crystallise or unmix.", "cell": "Number 2 of 6. One cell's values scatter about the glass's.", "atoms_in_the_cell": {"Al": 8, "La": 4, "O": 69, "Si": 3, "Ta": 18}, "structure": {"method": "A learned potential's quench, last relaxed in r²SCAN+rVV10 by our DFT code.", "cubic_cell_side_angstrom": 11.174, "positions_angstrom": {"Al": [[4.92, 9.99, 8.12], [4.38, 6.06, 7.39], [5.06, 0.22, 3.28], [1.17, 9.67, 10.69], [8.27, 9.11, 1.64], [8.96, 2.82, 9.11], [4.21, 1.86, 8.75], [3.41, 9.8, 5.23]], "La": [[0.16, 10.05, 3.75], [1.82, 6.51, 9.35], [8.04, 4.33, 5.5], [0.66, 3.65, 3.74]], "O": [[9.4, 11.01, 4.7], [4.52, 1.38, 4.42], [10.35, 0.73, 2.42], [11.0, 9.88, 0.72], [0.02, 1.9, 5.41], [7.95, 8.67, 5.96], [7.98, 6.98, 9.23], [9.61, 4.07, 3.51], [4.43, 0.47, 1.57], [1.03, 5.14, 1.66], [2.36, 2.89, 5.08], [1.09, 8.93, 9.05], [4.61, 4.11, 3.8], [0.45, 0.03, 9.89], [5.32, 0.5, 8.59], [5.16, 3.85, 1.14], [6.79, 0.12, 3.31], [2.77, 6.85, 7.15], [3.56, 1.97, 7.09], [8.44, 2.03, 4.78], [6.76, 8.63, 2.46], [8.35, 2.33, 1.97], [2.1, 10.99, 5.6], [9.24, 2.72, 7.33], [5.93, 6.88, 7.24], [10.41, 6.43, 10.14], [1.67, 7.95, 0.19], [6.24, 3.04, 6.02], [5.42, 6.16, 2.27], [4.96, 3.29, 9.5], [2.51, 3.03, 1.71], [1.05, 2.03, 7.95], [8.52, 7.73, 0.63], [0.78, 1.4, 0.67], [8.75, 6.16, 6.94], [8.85, 4.83, 1.07], [9.11, 8.91, 3.19], [4.35, 9.64, 6.6], [9.29, 8.83, 8.19], [4.32, 9.8, 3.66], [0.05, 8.75, 5.84], [8.26, 6.35, 4.22], [0.19, 7.15, 7.57], [2.38, 8.39, 4.91], [6.62, 5.55, 10.78], [0.23, 4.68, 8.06], [10.76, 11.09, 7.11], [10.18, 2.1, 10.2], [8.07, 0.29, 7.37], [8.95, 10.9, 10.09], [3.12, 7.26, 2.72], [6.61, 9.41, 8.39], [0.39, 7.9, 2.8], [4.68, 8.62, 1.0], [2.53, 10.53, 0.37], [7.06, 4.25, 3.02], [1.0, 5.75, 4.81], [4.15, 4.64, 6.48], [4.17, 5.89, 9.17], [1.9, 0.49, 3.0], [2.9, 1.55, 9.96], [5.77, 7.64, 4.52], [7.5, 1.94, 9.49], [1.32, 3.74, 10.54], [8.51, 10.82, 1.37], [6.28, 10.66, 10.81], [4.02, 9.47, 9.55], [8.85, 4.54, 9.38], [3.15, 5.31, 0.26]], "Si": [[5.51, 4.56, 2.55], [8.51, 3.89, 2.34], [2.03, 4.22, 0.71]], "Ta": [[7.47, 7.83, 7.64], [1.56, 7.03, 1.8], [1.37, 7.18, 5.88], [1.74, 1.55, 6.22], [10.16, 0.32, 0.4], [4.51, 3.06, 5.45], [2.51, 1.05, 1.45], [8.51, 0.82, 3.2], [8.53, 6.15, 10.88], [4.96, 7.91, 2.86], [4.53, 10.14, 0.04], [9.37, 1.08, 6.28], [10.01, 5.76, 8.34], [7.71, 8.03, 4.23], [7.35, 0.13, 9.22], [4.97, 4.76, 10.58], [10.94, 9.28, 7.68], [0.98, 1.89, 9.79]]}}, "density": {"method": "The volume that VASP's r²SCAN+rVV10 gave after the learned potential's quench.", "known_error": "It was 4% from the measured density (root mean square) in 45 oxide glasses and dense films.", "g_per_cm3": 6.21}, "thermal_conductivity": {"method": "Calculated by the harmonic theory of Allen and Feldman, in r²SCAN+rVV10 without spin, by our plane-wave PAW DFT code. That relaxed the cell's atoms again at its volume, to 0.003 eV/Å, and found its force constants by perturbation theory, at 500 eV and Γ. They were interpolated to 4×4×4 wavevectors, with the long-ranged forces of the Born charges. A mode's diffusivity sums its couplings to the others by the heat flux, and we gave that sum's delta function a Gaussian's standard deviation of 1.1 meV, which is four spacings of the lower half of the modes. The modes have Bose–Einstein statistics, and the structure is frozen at every temperature. Anharmonicity, the long free paths of sound waves, any electrons' heat and a film's interfaces are left out.", "known_error": "It usually reads low, and it failed its check on films. For about 55 bulk oxide glasses at room temperature, it gave a median 0.8 of the measured value, and 0.65 to 1.1 for eight in ten. About a quarter of those were measured as diffusivities, which we multiplied by our own heat capacities. For 19 oxide and nitride films the median was 0.8 too, but that range was 0.5 to 1.6, and it predicted the changes between one laboratory's films no better than assuming none. In–Zn and In–Ga–Zn oxides read 0.45 to 0.75, and no oxide of Hf or Zr could be checked. Other temperatures are nearly unchecked, and the cold values can be much lower still, as Si₃N₄'s was at 100 K.", "at_300_k_w_per_m_k": 0.639, "along_x_y_and_z_at_300_k_w_per_m_k": [0.621, 0.64, 0.657], "by_temperature_w_per_m_k": {"100 K": 0.341, "150 K": 0.454, "200 K": 0.535, "250 K": 0.595, "300 K": 0.639, "400 K": 0.699, "500 K": 0.735, "600 K": 0.757}}, "dielectric_response": {"method": "Perturbation theory in r²SCAN+rVV10 by our DFT code, on a shifted 2×2×2 mesh, with the ions' part from the harmonic modes at Γ. One soft mode can dominate that part in a cell.", "known_error": "These weren't themselves checked against measurements. In 356 oxide cells both constants were a median 2% above those of a method in VASP, whose static constant erred by about 25% against measured oxides. That one was 1.6 to 1.8 times too high for five of nine films with much La or Zr, and only 0.4 to 0.6 of the four highest measured constants, those of Nb₂O₅, SrTa₂O₆, LaLuO₃ and a bismuth borate.", "electronic_dielectric_constant": 3.66, "static_dielectric_constant": 12.9, "mean_born_charges_e": {"Al": 3.14, "La": 4.37, "O": -2.21, "Si": 3.73, "Ta": 5.47}}, "run_times": ["r²SCAN+rVV10 relaxation, perturbation theory with a field and Allen–Feldman sums in our DFT code (102 atoms): 585 s on 16 vCPUs (AMD EPYC)."]}